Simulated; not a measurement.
{"formula": "Ba3Pd7Ge4", "space_group": "C2/m", "property": "electric field gradients and quadrupole couplings", "method": {"name": "r²SCAN", "program": "our DFT code", "known_error": "In our tests on 74 crystals, 83 quadrupole couplings of various elements lay typically 10% from the measured ones, and within 25% four times in five, though small ones can be far off."}, "notes": ["The gradients are for atoms at rest. Vzz is the tensor's principal value of largest size. A coupling is the size of eQVzz/h, for the isotope's tabulated quadrupole moment Q (Stone, IAEA, INDC(NDS)-0833, 2021). A site's number counts its element's sites in the structure's order."], "caution": "Some of these results are doubtful; see the notes after them.", "values": {"sites": {"Ba1": {"Vzz_1e21_V_per_m2": -11.0, "asymmetry": 0.35, "Vzz_axis": "at 51° to its shortest bond (to Ge)", "isotope": "137Ba", "quadrupole_coupling_size_MHz": 62.7, "highest_NQR_line_MHz": 32.0}, "Ba2": {"Vzz_1e21_V_per_m2": -12.7, "asymmetry": 0.01, "Vzz_axis": "at 13° to its shortest bond (to Pd)", "isotope": "137Ba", "quadrupole_coupling_size_MHz": 72.7, "highest_NQR_line_MHz": 36.3}, "Pd1": {"Vzz_1e21_V_per_m2": -10.1, "asymmetry": 0.47, "isotope": "105Pd", "quadrupole_coupling_size_MHz": 160, "highest_NQR_line_MHz": 46.3}, "Pd2": {"Vzz_1e21_V_per_m2": 7.55, "asymmetry": 0.24, "isotope": "105Pd", "quadrupole_coupling_size_MHz": 120, "highest_NQR_line_MHz": 35.7}, "Pd3": {"Vzz_1e21_V_per_m2": 8.75, "asymmetry": 0.59, "isotope": "105Pd", "quadrupole_coupling_size_MHz": 140, "highest_NQR_line_MHz": 39.6}, "Pd4": {"Vzz_1e21_V_per_m2": -4.02, "asymmetry": 0.0, "isotope": "105Pd", "quadrupole_coupling_size_MHz": 64.2, "highest_NQR_line_MHz": 19.3}, "Ge1": {"Vzz_1e21_V_per_m2": 6.63, "asymmetry": 0.03, "isotope": "73Ge", "quadrupole_coupling_size_MHz": 31.4, "highest_NQR_line_MHz": 5.24}, "Ge2": {"Vzz_1e21_V_per_m2": -3.59, "asymmetry": 0.68, "isotope": "73Ge", "quadrupole_coupling_size_MHz": 17.0, "highest_NQR_line_MHz": 2.73}}}, "structure": {"cell": {"a": 16.821, "b": 4.222, "c": 11.131, "beta": 128.77}, "sites": [["Ba", "2a", 0, 0, 0], ["Ba", "4i", 0.3093, 0, 0.3108], ["Pd", "2c", 0, 0, 0.5], ["Pd", "4i", 0.1721, 0, 0.9093], ["Pd", "4i", 0.3057, 0, 0.5971], ["Pd", "4i", 0.4913, 0, 0.2842], ["Ge", "4i", 0.1013, 0, 0.3886], ["Ge", "4i", 0.3507, 0, 0.0062]], "relaxed_in": "r²SCAN", "starting_structure": "a calculated one from the Alexandria database"}, "ground_state": {"method": "r²SCAN", "program": "our DFT code", "energy_above_hull_meV_per_atom": 110, "magnetic_order": "none"}, "notes_on_the_results": {"notes": ["The gradient at Pd1, Pd2, Pd3 and Pd4 is what is left of large parts that cancel. In our repeats of gradients over 0.3 × 10²¹ V/m² that passed our other checks, our DFT code's and VASP's sizes differed by over a quarter at 3 of 36 sites of Pd and 12 of 55 of Pt.", "At Pd1, Pd2, Pd3, Pd4, Ge1 and Ge2, a coarser mesh of k-points may change the gradient by up to a quarter, or by 0.04 × 10²¹ V/m² where it is small."]}, "run_times": {"this_property": ["Our DFT code, r²SCAN single point with electric field gradients, 2 runs (14 atoms): 37 s (288 k-points) and 65 s (648 k-points) on 16 vCPUs (Intel Xeon)."]}}